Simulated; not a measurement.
{"material": "amorphous Zn₅₉Si₂₁W₂₀ oxide", "nominal_atomic_percent": {"O": 61.69, "Si": 8.05, "W": 7.66, "Zn": 22.61}, "how_its_cells_were_made": "The learned potential PET-MAD-S 1.6 cooled 6 melts of about 101 atoms (starting temperature 2500 to 4100 K) at 56 to 89 K/ps, with its pressure corrected to DFT's, to 45% of their starting temperature, and then to 300 K in a few ps. VASP, in r²SCAN+rVV10 without spin, then relaxed each glass's atoms and volume at 0 K. Springs kept the hot anions from pairing. So fast a quench leaves more disorder than a real glass has, and the composition may really crystallise or unmix.", "cell": "Number 5 of 6. One cell's values scatter about the glass's.", "atoms_in_the_cell": {"O": 63, "Si": 8, "W": 8, "Zn": 23}, "structure": {"method": "A learned potential's quench, last relaxed in r²SCAN+rVV10 by our DFT code.", "cubic_cell_side_angstrom": 11.035, "positions_angstrom": {"O": [[9.98, 6.35, 8.67], [10.54, 3.16, 3.52], [7.67, 3.67, 3.23], [6.54, 6.23, 4.28], [7.85, 9.65, 0.72], [10.92, 8.46, 6.69], [6.28, 5.34, 1.15], [5.88, 9.11, 7.27], [7.11, 1.85, 6.54], [2.08, 1.75, 7.84], [5.27, 6.63, 6.65], [5.69, 8.0, 0.42], [10.32, 0.76, 5.8], [4.25, 4.14, 3.03], [2.97, 9.13, 10.88], [3.82, 3.1, 5.53], [1.61, 6.87, 0.53], [2.22, 10.77, 6.16], [1.18, 7.76, 9.03], [7.67, 0.42, 8.94], [3.83, 7.52, 2.61], [2.63, 2.08, 3.43], [1.42, 5.28, 2.67], [8.62, 0.87, 3.5], [9.02, 3.48, 5.86], [7.38, 2.73, 10.54], [7.86, 6.64, 6.59], [1.11, 3.4, 5.93], [5.3, 1.8, 3.99], [6.63, 6.07, 9.34], [4.53, 0.65, 7.25], [1.6, 5.3, 7.77], [4.19, 11.03, 1.24], [8.72, 8.76, 8.4], [0.35, 10.95, 3.71], [10.77, 5.01, 0.7], [5.65, 9.49, 2.62], [10.13, 3.26, 10.06], [6.56, 4.39, 6.21], [3.88, 4.09, 7.92], [6.64, 0.85, 1.39], [10.52, 9.32, 9.85], [3.29, 8.26, 7.03], [9.41, 0.86, 10.95], [0.51, 2.53, 1.16], [1.3, 7.94, 4.31], [2.96, 10.43, 8.77], [9.46, 9.08, 3.69], [3.03, 9.92, 3.41], [10.62, 7.19, 2.17], [8.4, 7.11, 0.41], [1.7, 0.54, 11.02], [3.74, 6.64, 9.77], [1.68, 4.01, 10.28], [8.41, 10.13, 5.79], [5.48, 10.33, 10.28], [4.78, 8.58, 4.88], [4.01, 1.58, 10.0], [0.09, 9.75, 1.38], [9.74, 1.66, 8.1], [9.56, 5.75, 4.26], [8.07, 3.73, 8.28], [2.88, 5.63, 5.37]], "Si": [[7.66, 3.33, 6.8], [4.29, 8.91, 3.37], [4.01, 2.83, 3.9], [0.3, 3.65, 0.02], [4.78, 8.23, 6.46], [0.57, 6.11, 1.54], [6.58, 5.99, 5.83], [2.93, 0.41, 7.48]], "W": [[9.64, 10.8, 4.44], [10.47, 8.05, 8.4], [3.34, 0.06, 10.7], [9.19, 4.05, 4.14], [8.75, 2.05, 9.75], [6.77, 6.62, 0.06], [6.13, 10.27, 0.98], [2.5, 4.37, 6.54]], "Zn": [[1.01, 8.8, 10.98], [10.46, 7.45, 4.17], [4.81, 5.67, 8.51], [8.55, 0.49, 7.11], [1.87, 5.9, 9.64], [9.43, 8.68, 1.61], [1.2, 9.3, 2.88], [0.01, 0.63, 1.0], [5.88, 5.04, 3.01], [8.73, 10.1, 9.98], [1.34, 3.32, 2.76], [1.73, 8.82, 5.99], [2.56, 6.47, 3.69], [6.95, 1.8, 3.02], [0.25, 1.99, 7.01], [8.28, 5.65, 8.31], [3.09, 8.4, 8.97], [2.92, 2.94, 9.24], [3.63, 7.42, 0.62], [7.73, 8.6, 6.73], [5.88, 10.83, 8.4], [5.28, 1.86, 6.01], [2.18, 0.45, 4.34]]}}, "density": {"method": "The volume that VASP's r²SCAN+rVV10 gave after the learned potential's quench.", "known_error": "It was 4% from the measured density (root mean square) in 45 oxide glasses and dense films.", "g_per_cm3": 5.2}, "thermal_conductivity": {"method": "Calculated by the harmonic theory of Allen and Feldman, in r²SCAN+rVV10 without spin, by our plane-wave PAW DFT code. That relaxed the cell's atoms again at its volume, to 0.003 eV/Å, and found its force constants by perturbation theory, at 500 eV and Γ. They were interpolated to 4×4×4 wavevectors, with the long-ranged forces of the Born charges. A mode's diffusivity sums its couplings to the others by the heat flux, and we gave that sum's delta function a Gaussian's standard deviation of 1.1 meV, which is four spacings of the lower half of the modes. The modes have Bose–Einstein statistics, and the structure is frozen at every temperature. Anharmonicity, the long free paths of sound waves, any electrons' heat and a film's interfaces are left out.", "known_error": "It usually reads low, and it failed its check on films. For about 55 bulk oxide glasses at room temperature, it gave a median 0.8 of the measured value, and 0.65 to 1.1 for eight in ten. About a quarter of those were measured as diffusivities, which we multiplied by our own heat capacities. For 19 oxide and nitride films the median was 0.8 too, but that range was 0.5 to 1.6, and it predicted the changes between one laboratory's films no better than assuming none. In–Zn and In–Ga–Zn oxides read 0.45 to 0.75, and no oxide of Hf or Zr could be checked. Other temperatures are nearly unchecked, and the cold values can be much lower still, as Si₃N₄'s was at 100 K.", "at_300_k_w_per_m_k": 0.585, "along_x_y_and_z_at_300_k_w_per_m_k": [0.542, 0.605, 0.608], "by_temperature_w_per_m_k": {"100 K": 0.362, "150 K": 0.456, "200 K": 0.515, "250 K": 0.556, "300 K": 0.585, "400 K": 0.623, "500 K": 0.646, "600 K": 0.661}}, "dielectric_response": {"method": "Perturbation theory in r²SCAN+rVV10 by our DFT code, on a shifted 2×2×2 mesh, with the ions' part from the harmonic modes at Γ. One soft mode can dominate that part in a cell.", "known_error": "These weren't themselves checked against measurements. In 356 oxide cells both constants were a median 2% above those of a method in VASP, whose static constant erred by about 25% against measured oxides. That one was 1.6 to 1.8 times too high for five of nine films with much La or Zr, and only 0.4 to 0.6 of the four highest measured constants, those of Nb₂O₅, SrTa₂O₆, LaLuO₃ and a bismuth borate.", "electronic_dielectric_constant": 3.38, "static_dielectric_constant": 10.1, "mean_born_charges_e": {"O": -1.86, "Si": 3.32, "W": 4.88, "Zn": 2.23}}, "run_times": ["r²SCAN+rVV10 relaxation, perturbation theory with a field and Allen–Feldman sums in our DFT code (102 atoms): 541 s on 16 vCPUs (AMD EPYC)."]}